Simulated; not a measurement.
{"formula": "SrCuSeF", "space_group": "P4/nmm", "property": "point defect", "of": {"defect": "O on F's site"}, "method": {"name": "r²SCAN supercell at one k-point, searched from several starting structures in PBEsol, relaxed in VASP, given its energies by single points in our DFT code, corrected for its size, and set against HSE06's band edges", "program": "VASP 6.6.1 for the supercells' structures, with our DFT code for their energies, our DFT code for the band edges and the permittivity, and pydefect 0.10.1 for the correction", "known_error": "Twenty-four acceptors' levels were 0.26 eV from measured ones on average, and mostly too deep; formation energies were 0.5 eV off for Schottky and Frenkel pairs, nearly all in halides, and a like calculation of neutral oxygen vacancies was 0.8 eV off. All those tests but the oxygen vacancies' had VASP's energies for the supercells, and not our DFT code's. The cells weren't relaxed again in our DFT code, which would usually change the energies only slightly."}, "notes": ["Charges from +1 to −1 were calculated, in a supercell of 64 atoms whose images lie 11.5 Å apart. There, at one mean-value k-point, away from Γ, VASP relaxed eight defect structures with PBEsol, and then, with r²SCAN, the best at each charge that the defect held. A relaxation stops, often at its first step in the second functional, once it is predicted to gain under 4 meV more in the first or 8 meV in the second, and that gain is counted. One that runs out of steps may have up to 50 meV left. The size correction (after Kumagai and Oba) uses a static permittivity of 11.5 to 12.7 by axis.", "The remaining notes are on the crystal's structure and ground state.", "r²SCAN puts Cu's and Ag's filled d levels too high, so such a compound's gap is typically 0.6 to 1.1 eV too narrow, and can close."], "caution": "Some of these results are doubtful; see the notes after them.", "values": {"host_band_gap_eV": 2.49, "stable_charges": [0, -1], "transition_levels": [{"charges": "0/-1", "above_valence_band_eV": 0.11, "below_conduction_band_eV": 2.38, "kind": "shallow acceptor"}], "formation_energy_with_fermi_level_at_valence_band_top_eV": {"0": 0.58, "-1": 0.69}, "formation_energy_with_fermi_level_in_mid_gap_eV": -0.55, "growth_for_these_energies": {"favours_the_defect": "most", "chemical_potentials_from_elements_at_0_K_eV": {"O": -1.84, "F": -4.24}, "in_equilibrium_with": ["solid SrSe from the Materials Project", "solid SrSeO₃ from the Materials Project", "solid Sr₂Cu₃O₂Se₂ from Alexandria"]}}, "structure": {"origin_choice": 2, "cell": {"a": 4.05, "c": 8.846}, "sites": [["Sr", "2c", 0.25, 0.25, 0.3392], ["Cu", "2a", 0.75, 0.25, 0], ["Se", "2c", 0.25, 0.25, 0.8318], ["F", "2b", 0.75, 0.25, 0.5]], "relaxed_in": "r²SCAN", "starting_structure": "a calculated one from the Materials Project"}, "ground_state": {"method": "r²SCAN", "program": "our DFT code", "energy_above_hull_meV_per_atom": 0, "magnetic_order": "none"}, "notes_on_the_results": {"notes": ["Aligned by the mean electrostatic potential, HSE06's valence-band top lies 0.64 eV below r²SCAN's, and its conduction-band bottom 0.09 eV above r²SCAN's, whose gap is 1.76 eV with the supercell's settings. Unless it is said below, a deep level stays put while those edges move, so its depth changes by that edge's shift.", "The formation energies and levels are from single points in our DFT code with r²SCAN, at the same k-point, on the structures that VASP relaxed: the perfect cell's and the defect's at a charge of −1. The elements' energies are our DFT code's too, as the chemical potentials are. The structures, the spins, the orbitals that decide which states count and the band masses are VASP's. So are r²SCAN's own gap and band edges above.", "The level (0/−1) is shallow: no deeper state of its hole was found by a search that began in PBEsol, and a hydrogen-like model with a calculated band mass of 1.2 free-electron masses binds it by roughly 0.11 eV.", "At a charge of −1, it has 4 Sr at 2.35 Å and 4 F at 2.95 Å, where F had 4 Sr at 2.47 Å and 4 F at 2.86 Å.", "F₂ and O₂ are taken as no richer than at 1000 K and 1 bar, and all else is at 0 K. With the Fermi level less than 1.79 eV below the conduction-band bottom its energy is below zero, so it would form until it had pushed the Fermi level back.", "Only the nearest neighbours are listed, so longer bonds may be left out. HSE06 often makes so wide a gap too narrow, by a few tenths of an eV or, in the widest, by over 2 eV, so levels may lie further from one edge or both than is given, and one just inside the true gap may be missed. The edges' error also passes into the formation energies of charged states, and of those with a shallow or localised carrier."]}, "run_times": {"this_property": ["Our DFT code, r²SCAN single point, 3 runs: from 6 s (8 atoms, 64 k-points) to 51 s (64 atoms, 1 k-point, charged cell) on 4 vCPUs, summing to 1.7 min.", "Our DFT code, HSE06 single point (8 atoms, 64 k-points): 15 s on 16 vCPUs (AMD EPYC).", "Our DFT code, r²SCAN single point with band energies (8 atoms, 128 k-points, bands at 4 k-points): 8 s on 4 vCPUs (AMD EPYC).", "Our DFT code, r²SCAN DFPT Γ-point phonons, permittivity and Born charges with their ground state (8 atoms, 100 k-points, further k-points of its own for the field's response): 36 s on 16 vCPUs (AMD EPYC).", "pydefect, finite-size charge corrections, 7 runs: 2 s each on 4 vCPUs (Intel Xeon), summing to 14 s.", "Its runs, timed or not, include those on the perfect crystal, and any on an element, but not those behind its hull of competing phases."]}}